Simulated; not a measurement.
{"property": "core-level binding energies and their shifts (XPS)", "surface": "bare α-Al₂O₃(0001)", "species": "Al(NMe2)3 (tris(dimethylamido)aluminium), adsorbed whole. 3 of its N are each bonded to 1 Al of the surface; its Al is bonded to 3 O of the surface.", "structure_from": "r²SCAN+rVV10 in our DFT code relaxed it, after a search with a learned potential. It's the lowest structure found in which the adsorbate stays whole, and its reactions, which may lead lower, weren't searched for. In that functional it lies at -6.55 eV from the clean slab and the free adsorbate.", "series": ["Core levels after adsorption of compounds of Al on bare α-Al₂O₃(0001), changing the ligands", "Core levels after adsorption of Al(NMe2)3 on bare oxides, changing the oxide", "Core levels after adsorption of Al(NMe2)3 on α-Al₂O₃(0001), changing how the surface is ended"], "slab": "The slab was cut from the bulk crystal, with 4 Al–O₃–Al layers, of which the lowest is held. Its back is bare and relaxed. Here its cell has 57 Al, 84 O, 6 C, 3 N and 18 H in all, on 1.37 nm², which makes 0.73 of the added species per nm².", "definition": "A binding energy is the energy that takes one electron out of that atom's core shell, with the other electrons relaxed and the nuclei held, as in the main line of an X-ray photoelectron spectrum (XPS). It counts from the clean face's vacuum level, with the substrate's own lines held where they are on the clean face, as spectra are aligned in practice. A measured spectrum counts from the sample's Fermi level, and so lies several eV lower, so it's the distances between the lines here, the substrate's included, that compare with one. A shift is this line less the other, so that a positive one is a higher binding energy. Its initial-state part is the change in the depth of the shell's Kohn–Sham level without a hole, and its final-state part is the rest, which is negative where the hole is better screened. Satellites, multiplets and vibrations are left out.", "method": "Plane-wave PAW DFT in VASP 6.6.1, in r²SCAN, HSE06 and PBEsol, all on that one structure, with a cutoff of 450 eV, real-space projectors, Gaussian smearing of 0.05 eV, the Γ point, and the Coulomb kernel cut off across the vacuum. The PAW files are Al_GW, O, C, N_GW and H. Each energy is the difference of two self-consistent total energies, with and without the hole (ΔSCF). The hole is spherical and has no spin, and the rest of the core is frozen. The runs have no spin. The electron leaves the slab. Our own classical correction turns the thin slab, with a hole in every cell, into a thick solid with one hole. It treats the hole as a charge in a layered dielectric (after Komsa and Pasquarello, Phys. Rev. Lett. 110, 095505, 2013), whose permittivity is the slab's own answer to a field in r²SCAN. With a hole the bands' fillings are held, with few or no empty bands, so VASP's warnings of too few bands and of their order are expected. The energy is minimised until a step gains under 3 meV, or for at most 16 steps (twice, if those still gain over 30), in PBEsol from the ground state's orbitals, and then in each other functional from the last one's. That aims at the state which grows out of the ground state, though where the hole pulls an empty level down, electrons can drift into it. Charges are Bader's, from critic2, and count the hole's own. They're only a rough guide to a shift, since a hole makes its atom's basin swell, and the border between two atoms of one element moves easily. So a species' gain of Bader electrons overstates what the hole draws from the slab, most of all where its atom is bonded to the surface. A bond here is a distance within about 0.4 Å of the sum of two covalent radii.", "scale": "The calculation gives only differences, so each functional is made to match one measured line of each element, which no shift depends on: Al 2p3/2 at 72.7 eV from the Fermi level in aluminium (as given by Preobrajenski et al., 2021), with HSE06 made to match r²SCAN on AlCl3 gas instead; N 1s at 405.52 eV in NH3 gas (as given by Jana and Herbert, 2023); C 1s at 290.84 eV in CH4 gas (as given by Wang and Chong, 2025); O 1s at 539.9 eV in H2O gas (as given by Ozaki et al., 2016). ", "known_errors": "Our lab check was on OH, water and small molecules on oxides, half of them on TiO₂. r²SCAN missed 14 measured shifts between two lines of one element in one sample by 0.30 eV on average, or 11% of their mean size (HSE06 by 0.31 eV and PBEsol by 0.29 eV), and by 1.1 at most, and had the right sign in 14 of the 14 of 0.2 eV or more. It missed 4 distances between lines of unlike elements by 0.34 eV on average, or 0.16% (HSE06 by 0.26 eV and PBEsol by 0.53 eV), and by 0.5 at most. That met our own marks. It had no case like this one, with such a species on this sort of substrate, so these values' errors may be larger. The scale of Al is set in a metallic crystal, and carries over to other materials less well. On such scales r²SCAN's binding energies of gases were off from measurements by -0.1 to +0.1 eV for Sn, -1.2 to -0.3 eV for Ti, -1.1 to -0.3 eV for Cr, +0.3 to +0.4 eV for Fe and +0.2 to +0.9 eV for Co (at most 0.3%), and no other element was tested. A distance between such a line and another element's has that error too, and shifts between like compounds should be surer. On the molecules by which we chose the PAW files, r²SCAN's shifts differed on average from those of all-electron PySCF, whose whole core relaxes, by 0.15 eV for Al (6%; 6 molecules; 0.09 eV in the final-state part alone), 0.04 eV for N (1%; 8 molecules; 0.02 eV in the final-state part alone), 0.05 eV for C (1%; 10 molecules; 0.03 eV in the final-state part alone) and 0.03 eV for O (2%; 8 molecules; 0.05 eV in the final-state part alone). In tests on a few insulators and semiconductors, a line moved by 0.03 eV on average and 0.16 at most with the holes twice as far apart, at the same coverage (21 holes, in PBEsol); by 0.03 eV on average and 0.10 at most with a thicker slab (9 holes, in PBEsol); by 0.01 eV on average and 0.08 at most with a finer k-mesh (15 holes, in PBEsol); by 0.03 eV on average and 0.13 at most with a cutoff of 600 eV and exact projectors (9 holes, in r²SCAN). Between our thin slabs of one compound, the distance of the substrate's own lines from each other varies by up to about 0.4 eV (0.7 in SrTiO₃). No shift of a surface species from a free molecule was checked against measurements, and such a one also has the error of the face's vacuum level. The lines are for this coverage, and include the field of the species in the other cells. In three PBEsol tests outside metals, a quarter of the coverage moved a line by 0.14 to 0.37 eV, or 14 to 27% of the species' change to the vacuum level. A line also depends on its structure: bonds 0.02 Å shorter moved one molecule's Hf 4f by 0.22 eV.", "doubts_on_the_structure": ["It counts as whole, but has 3 Al–N bonds stretched by over 18%, and so has gone part of the way to a reaction."], "substrate": {"about": "Its own lines are of a hole on one atom near the clean slab's middle, which is only 3 Å under its outermost atoms, moved by their initial-state shifts to the mean of that element's atoms there.", "binding_energy_eV": {"Al 2p3/2": {"r²SCAN": 78.69, "HSE06": 78.57, "PBEsol": 78.47}, "O 1s": {"r²SCAN": 535.34, "HSE06": 535.24, "PBEsol": 535.46}}, "electronic_permittivity_in_the_slab's_middle_in_r²SCAN": 3.2, "change_of_the_vacuum_level_from_the_clean_face's_in_r²SCAN_eV": -0.63}, "lines": [{"line": "Al 2p3/2", "atom": "Al1", "which_is": "Al in Al(NMe2)3, bonded to 3 N, and to 3 O of the surface", "atoms_like_it_with_itself": 1, "bond_lengths_ang": {"N": [2.13, 2.13, 2.13], "surface O": [1.97, 1.97, 1.97]}, "height_over_the_clean_face's_outermost_heavy_atom_ang": 1.2, "binding_energy_eV": {"r²SCAN": 79.8, "HSE06": 79.78, "PBEsol": 79.55}, "shifts": [{"from": "the substrate's own line", "eV": {"r²SCAN": 1.11, "HSE06": 1.21, "PBEsol": 1.07}, "initial-state_part_in_r²SCAN_eV": 1.28, "final-state_part_in_r²SCAN_eV": -0.17}, {"from": "free Al(NMe2)3's Al bonded to 3 N", "eV": {"r²SCAN": 1.13, "HSE06": 1.09, "PBEsol": 0.99}, "initial-state_part_in_r²SCAN_eV": 2.18, "final-state_part_in_r²SCAN_eV": -1.05}], "in_r²SCAN": {"bader_charge_without_and_with_the_hole_e": [2.45, 2.63], "species'_gain_of_bader_electrons_with_the_hole": 0.29, "correction_for_the_hole's_images_already_included_eV": 2.41}}, {"line": "N 1s", "atom": "N2", "which_is": "N in Al(NMe2)3, bonded to 2 C and Al, and to Al of the surface", "atoms_like_it_with_itself": 3, "bond_lengths_ang": {"C": [1.48, 1.48], "Al": [2.13], "surface Al": [1.93]}, "height_over_the_clean_face's_outermost_heavy_atom_ang": 2.1, "binding_energy_eV": {"r²SCAN": 403.81, "HSE06": 403.88, "PBEsol": 403.98}, "shifts": [{"from": "free Al(NMe2)3's N bonded to 2 C and Al", "eV": {"r²SCAN": 0.38, "HSE06": 0.43, "PBEsol": 0.39}, "initial-state_part_in_r²SCAN_eV": 1.29, "final-state_part_in_r²SCAN_eV": -0.91}], "in_r²SCAN": {"bader_charge_without_and_with_the_hole_e": [-1.51, -1.32], "species'_gain_of_bader_electrons_with_the_hole": 0.15, "correction_for_the_hole's_images_already_included_eV": 2.51}}, {"line": "C 1s", "atom": "C3", "which_is": "C in Al(NMe2)3, bonded to 3 H and N", "atoms_like_it_with_itself": 6, "bond_lengths_ang": {"H": [1.09, 1.09, 1.1], "N": [1.48]}, "height_over_the_clean_face's_outermost_heavy_atom_ang": 2.6, "binding_energy_eV": {"r²SCAN": 290.59, "HSE06": 290.62, "PBEsol": 290.58}, "shifts": [{"from": "free Al(NMe2)3's C bonded to 3 H and N", "eV": {"r²SCAN": -0.46, "HSE06": -0.44, "PBEsol": -0.45}, "initial-state_part_in_r²SCAN_eV": 0.49, "final-state_part_in_r²SCAN_eV": -0.95}], "in_r²SCAN": {"bader_charge_without_and_with_the_hole_e": [0.35, -0.78], "species'_gain_of_bader_electrons_with_the_hole": 0.11, "range_of_the_like_atoms'_initial-state_shifts_from_this_one_eV": [0.0, 0.22], "correction_for_the_hole's_images_already_included_eV": 2.55}}, {"line": "O 1s", "atom": "O4", "which_is": "surface O bonded to 3 Al, and to Al of the species", "atoms_like_it_with_itself": 3, "bond_lengths_ang": {"Al": [1.8, 1.85, 2.0], "species Al": [1.97]}, "height_over_the_clean_face's_outermost_heavy_atom_ang": -0.1, "binding_energy_eV": {"r²SCAN": 536.08, "HSE06": 535.99, "PBEsol": 536.17}, "shifts": [{"from": "the substrate's own line", "eV": {"r²SCAN": 0.74, "HSE06": 0.75, "PBEsol": 0.71}, "initial-state_part_in_r²SCAN_eV": 0.53, "final-state_part_in_r²SCAN_eV": 0.21}], "in_r²SCAN": {"bader_charge_without_and_with_the_hole_e": [-1.68, -0.97], "correction_for_the_hole's_images_already_included_eV": 2.28}}, {"line": "Al 2p3/2", "atom": "Al5", "which_is": "surface Al bonded to 3 O, and to N of the species", "atoms_like_it_with_itself": 3, "bond_lengths_ang": {"O": [1.72, 1.72, 1.8], "species N": [1.93]}, "height_over_the_clean_face's_outermost_heavy_atom_ang": 0.4, "binding_energy_eV": {"r²SCAN": 78.36, "HSE06": 78.29, "PBEsol": 78.24}, "shifts": [{"from": "the substrate's own line", "eV": {"r²SCAN": -0.34, "HSE06": -0.28, "PBEsol": -0.23}, "initial-state_part_in_r²SCAN_eV": -0.53, "final-state_part_in_r²SCAN_eV": 0.19}], "in_r²SCAN": {"bader_charge_without_and_with_the_hole_e": [2.46, 2.89], "correction_for_the_hole's_images_already_included_eV": 2.31}}], "agreement_of_the_functionals": {"shifts_whose_sign_they_agree_on": 6, "shifts_whose_sign_they_disagree_on": 0, "their_mean_span": "0.08 eV, or 12% of the shifts' mean size"}, "clean_face's_top_atoms'_binding_energies_in_r²SCAN_eV": ["Al bonded to 3 O, 0.0 Å deep: 79.04", "O bonded to 3 Al, 0.1 Å deep: 535.48", "Al bonded to 6 O, 1.0 Å deep: 78.19", "Al bonded to 6 O, 1.3 Å deep: 78.65"], "structure": {"about": "In Å, with z along the outward normal. The atoms with lines are numbered, and the rest of the species and the slab's nearest atoms follow.", "cell_ang": [[12.576, 0.0, 0.0], [-6.288, 10.891, 0.0], [0.0, 0.0, 21.0]], "atoms": ["Al1 0.00 0.00 0.00", "N2 -0.30 -1.92 0.87", "C3 2.00 2.08 1.37", "O4 -1.13 -0.87 -1.35", "Al5 2.66 0.55 -0.86", "C 2.47 -0.18 1.86", "N 1.82 0.70 0.87", "H 1.86 -0.31 2.76", "H 2.68 -1.16 1.43", "H 3.43 0.25 2.17", "H 1.51 2.79 0.71", "H 3.06 2.33 1.39", "H 1.61 2.18 2.39", "C -1.40 -2.05 1.86", "C 0.80 -2.77 1.37", "H -1.20 -1.45 2.76", "H -1.50 -3.09 2.16", "H -2.35 -1.73 1.43", "H 0.49 -3.82 1.40", "H 1.66 -2.70 0.71", "H 1.09 -2.48 2.39", "C -2.80 0.69 1.37", "N -1.51 1.22 0.87", "C -1.07 2.23 1.86", "H -3.18 -0.09 0.71", "H -3.55 1.49 1.39", "H -2.69 0.30 2.39", "H -0.33 2.90 1.43", "H -0.66 1.77 2.76", "H -1.93 2.85 2.16", "O 4.20 -0.05 -1.36", "O 2.43 2.13 -1.48", "O 1.32 -0.54 -1.35", "Al -0.85 -2.58 -0.86", "Al -2.68 -0.50 -2.28", "Al -1.81 2.03 -0.86", "O -0.19 1.41 -1.35", "Al 0.00 0.00 -2.75", "O 0.63 -3.17 -1.48", "O -3.06 1.04 -1.48", "O -1.58 0.44 -3.58", "O -3.79 -1.59 -1.36", "O 3.27 -2.49 -1.36", "O 0.52 4.08 -1.36", "O -2.40 -1.95 -3.51", "O 0.41 -1.59 -3.58", "O -2.14 -3.61 -1.36", "Al 0.91 2.57 -2.28", "Al 5.35 1.03 -2.22", "Al 1.77 -2.07 -2.28", "O 4.98 2.56 -1.36", "O 2.89 -1.10 -3.51", "O 1.17 1.14 -3.58", "O 4.01 1.52 -3.55"]}, "run_times": ["the ground state of a slab in VASP, in PBEsol and then r²SCAN and then HSE06, with its answer to a field (168 atoms): 1,779 s on 16 vCPUs (AMD EPYC).", "a core hole of a slab in VASP, in PBEsol and then r²SCAN and then HSE06, 5 runs (168 atoms): 828 to 2,910 s each on 16 vCPUs (AMD EPYC, Intel Xeon)."]}